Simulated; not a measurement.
{"formula": "CsYCuCl5", "space_group": "C2/c", "property": "effective masses", "method": {"name": "r²SCAN+rVV10 without spin–orbit coupling or phonons, as the bare bands' conductivity masses, averaged over each edge's carriers at 300 K", "program": "The DFT code and BoltzTraP2 26.3.1", "known_error": "We have no test on bands as narrow as its holes', whose masses depend strongly on the functional, and whose real carriers often hop as small polarons, while in our tests the electrons' masses of 12 semiconductors were 8% off HSE06's."}, "notes": ["A carrier's mass is the harmonic mean over directions.", "The distance to the next band is the least at one k-point, among the states within 0.1 eV of the edge.", "The remaining notes are on the crystal's structure and ground state.", "r²SCAN binds monovalent Cu in halides too weakly against divalent Cu and the metal, by 0.3 to 0.5 eV for each Cu atom in our tests against measurement. So it makes the real CuCl, CuBr and CuI unstable, and halides with less Cu too stable.", "r²SCAN+rVV10 puts Cu's and Ag's filled d levels too high, so such a compound's gap is typically 1 to 2 eV too narrow, and can close."], "values": {"electron_mass_mₑ": 1.0, "electron_masses_by_direction_mₑ": {"at 9° from c": 0.59, "along b": 1.5, "at 9° from the normal to the bc plane": 1.9}, "electron_density_of_states_mass_mₑ": 1.1, "effective_density_of_conduction_states_at_300_K_per_cm3": 2.7e+19, "conduction_bottom_at": "Γ", "distance_to_the_next_conduction_band_eV": 0.3, "hole_mass_mₑ": 9.5, "hole_masses_by_direction_mₑ": {"along b": 5.5, "at 6° from a": 9.9, "at 6° from the normal to the ab plane": 32}, "hole_density_of_states_mass_mₑ": 11, "effective_density_of_valence_states_at_300_K_per_cm3": 9.6e+20, "valence_top_at": "Γ", "distance_to_the_next_valence_band_eV": 0.0}, "structure": {"cell": {"a": 8.774, "b": 11.744, "c": 9.87, "beta": 110.73}, "sites": [["Cs", "4e", 0, 0.3543, 0.25], ["Y", "4a", 0, 0, 0], ["Cu", "4e", 0, 0.6892, 0.25], ["Cl", "4e", 0, 0.072, 0.25], ["Cl", "8f", 0.1018, 0.2045, 0.6034], ["Cl", "8f", 0.2001, 0.4172, 0.9298]], "relaxed_in": "r²SCAN+rVV10", "starting_structure": "a calculated one from the Alexandria database"}, "ground_state": {"method": "r²SCAN+rVV10", "program": "dft", "energy_above_hull_meV_per_atom": 67, "magnetic_order": "none"}, "run_times": {"this_property": ["r²SCAN+rVV10 single point with band energies, 5 runs (16 atoms, 24 k-points): from 13 s (bands at 39 k-points) to 80 s (bands at 262 k-points) on 16 vCPUs (Intel Xeon), summing to 3.1 min.", "BoltzTraP2, band interpolation and Boltzmann transport (16 atoms, 12 bands, 516 irreducible k-points): 6 s on 4 vCPUs (AMD EPYC).", "Together these used 49 vCPU-minutes."]}}